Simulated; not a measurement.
{"formula": "USbTe", "space_group": "P4/nmm", "property": "orbital make-up of the electronic states", "method": {"name": "r²SCAN+rVV10, with Löwdin's projections of the states", "program": "our DFT code", "known_error": "In our tests on 61 crystals, our DFT code and VASP agreed within 0.05 eV on a centre and 1 point on a share nine times in ten, but another choice of orbitals often changes a share by 10 to 60% of itself, and typically moves a centre by 0.1 eV, or by 0.3 for an early metal's d and 0.7 for a metal's p."}, "notes": ["Our DFT code projects the states on free atoms' orbitals, made orthogonal by Löwdin's method, and our own script averages over energy, so counts and shares are approximate.", "A shell's centre is the mean energy of the middle 80% of its filled states, over all its element's atoms, and its marks are the means around their 10% and 90% points. Its count includes its share of the bonds, so a formally empty shell has one too.", "Energies are from the Fermi level, and states are counted down to −12 eV, or −17 for U 6d, Sb 5s, Sb 5p, Te 5s and Te 5p. A shell may have gaps between its marks, so its centre is a mean and needn't be a level. Weight in a distant band can pull a mark far out, and the centre too.", "In reality the 5f states of U are much changed by spin–orbit coupling and by correlation, which are left out, so their figures are only a rough guide.", "Densities of states are of both spins, and are converged to about 5%, except beside narrow peaks and in dips. Those at the Fermi level are averaged over about 0.1 eV, so beside a steep edge they take in its tail.", "The rest of the states lies in shells that aren't named, such as most elements' outer s, or in no orbital, as between the atoms. Most metals' empty p shells aren't projected on, so their neighbours' counts and shares take in part of that weight.", "The d shell of U is wide enough to take in part of the neighbours' states, so its weight in the filled states and at the Fermi level can be too high.", "These states are calculated without spin–orbit coupling, which would split Sb 5p and Te 5p.", "The remaining notes are on the crystal's structure and ground state.", "A partly filled 5f shell has several states in r²SCAN, and a calculation can end in one that is up to 0.1 eV per atom above the lowest, with another gap and another ranking of the magnetic orders. In our tests, r²SCAN's volumes for metals with moments on uranium ran from 4% too small to 7% too large.", "DFT can miss strong correlation in the 5f bands of uranium, so the real states at the Fermi level may be quite different.", "r²SCAN+rVV10 can give a metal moments that are too large, or that the real one lacks, and can choose the wrong order."], "caution": "The crystal's structure or ground state is in some doubt; see the notes after the results.", "structure": {"origin_choice": 2, "cell": {"a": 4.32, "c": 9.262}, "sites": [["U", "2c", 0.25, 0.25, 0.27], ["Sb", "2a", 0.75, 0.25, 0], ["Te", "2c", 0.25, 0.25, 0.6273]], "relaxed_in": "r²SCAN+rVV10", "starting_structure": "a measured one from the Crystallography Open Database"}, "values": {"filled_shells": {"U 6d": {"electrons_per_atom": 2.4, "centre_eV": null, "lower_mark_eV": null, "upper_mark_eV": -1.3}, "U 5f": {"electrons_per_atom": 3.1, "centre_eV": -0.45, "lower_mark_eV": -1.9, "upper_mark_eV": -0.2}, "Sb 5s": {"electrons_per_atom": 1.6, "centre_eV": -9.32, "lower_mark_eV": -11.4, "upper_mark_eV": -4.5}, "Sb 5p": {"electrons_per_atom": 3.2, "centre_eV": -2.98, "lower_mark_eV": null, "upper_mark_eV": -1.1}, "Te 5s": {"electrons_per_atom": 1.6, "centre_eV": -11.29, "lower_mark_eV": -11.8, "upper_mark_eV": -10.3}, "Te 5p": {"electrons_per_atom": 4.3, "centre_eV": -2.97, "lower_mark_eV": -4.6, "upper_mark_eV": -1.5}}, "states_at_the_fermi_level_per_eV_per_atom": 0.63, "mean_states_per_eV_per_atom_in_ranges_from_the_fermi_level": {"−1.5 to 0 eV": 0.9, "−0.3 to 0 eV": 1.35, "0 to 0.3 eV": 0.33, "0 to 1.5 eV": 0.85}, "shares_at_the_fermi_level_percent": {"U 5f": 73, "Sb 5p": 13, "U 6d": 7, "Te 5p": 3, "Sb 5s": 2, "the rest": 1}, "states_at_the_fermi_level_per_eV_per_atom_of_its_element": {"U 6d": 0.14, "U 5f": 1.37, "Sb 5s": 0.04, "Sb 5p": 0.25, "Te 5s": 0.002, "Te 5p": 0.063}}, "ground_state": {"method": "r²SCAN+rVV10", "program": "our DFT code", "energy_above_hull_meV_per_atom": 0, "magnetic_order": "ferromagnetic", "kind_of_order_is_decided_in_this_method": false}, "notes_on_the_results": {"notes": ["Part of U 6d lies far down, among the s bands, which pull its lower mark down to −10.4 eV, and can pull its centre too, which comes out at −3.60 eV, so neither is given as a value.", "Part of Sb 5p lies far down, among the s bands, which pull its lower mark down to −6.8 eV, so that isn't given as a value.", "Within 1.5 eV of the Fermi level the density of states, per eV and atom and averaged over about 0.1 eV, is highest (2.44) at −0.35 eV. It stays above half of that from −0.53 to −0.12 eV. Within 1.5 eV of the Fermi level it is lowest (0.26) at +0.25 eV.", "The remaining notes are on the crystal's structure and ground state.", "Only estimates put some other structures of this formula higher, so one may still be lower. They rest partly on a stored DFT result in our DFT code's r²SCAN, shifted by a fit to the scale of our DFT code's r²SCAN+rVV10, and partly on a structure that a learned potential relaxed, and DFT didn't.", "The ground state's moments on uranium are the spins alone, without the orbital moments that spin–orbit coupling brings. The real moments on uranium, and their order, may be quite different, and in many such metals they vanish.", "The magnetic order is undecided, since the lowest states are too close to rank with confidence."]}, "run_times": {"this_property": ["Our DFT code, r²SCAN+rVV10 single point with density of states (6 atoms, 256 k-points, 1,575-point k-mesh for the density of states, spin-polarised): 33 s on 16 vCPUs (AMD EPYC)."]}}